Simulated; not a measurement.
{"formula": "Pb3O2(SO3)", "space_group": "Cmc2_1", "property": "refractive index and optical absorption", "method": {"name": "r²SCAN+rVV10 by independent particles, moved to HSE06's gap, without excitons, local fields, phonons or spin–orbit coupling", "program": "dft", "known_error": "In our tests on 54 crystals with direct gaps over 1.2 eV, it missed the refractive index measured below the gap by 3% on average, while Abbe numbers were about a quarter too high, and absorption near the edge was often only half the measured."}, "notes": ["Local fields would lower the index and the absorption most for light polarised perpendicular to its layers. In our tests on four layered semiconductors, that index less the one within the layers was 0.2 to 0.6 too high, so a large birefringence may be half the real one, and a small one many times too small or of the wrong sign. If p, d or f levels of Pb form a band edge, spin–orbit coupling mixes them, which can brighten a weak or forbidden transition, though not one that parity forbids, and can shrink the spread between polarisations.", "The onsets share the error of HSE06's gap. In our tests on 56 compounds of Tl, Pb or Bi, HSE06 without spin–orbit coupling missed the measured gap by 0.5 eV on average, and was usually too wide.", "Coordinates of k are in the reciprocal axes of the conventional cell.", "The remaining notes are on the crystal's structure and ground state.", "The gap in r²SCAN+rVV10 is typically 20 to 30% too narrow, by our tests.", "With spin–orbit coupling a gap in r²SCAN+rVV10 is usually too narrow, so it needn't be nearer the real one than the gap without."], "caution": "Some of these results are doubtful; see the notes after them.", "values": {"refractive_index_at_long_wavelengths": 2.21, "electronic_permittivity": 4.87, "refractive_index_at_589_nm": 2.3, "refractive_index_at_589_nm_by_polarisation": {"along a": 2.32, "along b": 2.3, "along c": 2.29}, "birefringence_at_long_wavelengths": 0.03, "birefringence_at_589_nm": 0.029, "abbe_number": 18, "onset_of_direct_absorption_at_1_per_μm_eV": 3.74, "onset_above_band_gap_eV": 0.05, "onset_of_direct_absorption_at_10_per_μm_eV": 4.16, "direct_absorption_at_589_nm_per_μm": 0, "efficiency_of_an_ideal_solar_cell_0.5_μm_thick_by_direct_absorption_percent": 0.4}, "structure": {"cell": {"a": 10.174, "b": 10.622, "c": 5.728}, "sites": [["Pb", "4a", 0, 0.118, 0], ["Pb", "8b", 0.2436, 0.3865, -0.002], ["S", "4a", 0, 0.3638, 0.4426], ["O", "4a", 0, 0.2252, 0.5156], ["O", "8b", 0.1213, 0.4198, 0.5661], ["O", "8b", 0.1385, 0.0018, 0.7567]], "relaxed_in": "r²SCAN+rVV10", "starting_structure": "a guess, made by putting other elements into another crystal's structure, and relaxing or resizing it with learned potentials"}, "ground_state": {"method": "r²SCAN+rVV10", "program": "dft", "energy_above_hull_meV_per_atom": 59, "magnetic_order": "none"}, "notes_on_the_results": {"notes": ["Every transition is moved up by 0.58 eV, which makes the least direct gap 3.69 eV, as in HSE06. That is also its band gap.", "The transition across r²SCAN+rVV10's least direct gap, at a point near k = (0.12, 0, 0), is weak: its Kane energy 2|p|²/m is 0.39 eV, as a mean over polarisations (0.00 along a, 1.2 along b and 0.00 along c). The first transition at that point whose mean Kane energy is 1 eV or more lies 0.15 eV higher.", "Some polarisation reaches 1 per μm at 3.72 eV, and at 4.03 eV all of them do, a spread of 0.31 eV. By axis, it is first reached at 4.03 eV along a, 3.72 eV along b and 3.73 eV along c.", "Up to 11 eV, the mean ε₂, smoothed by 0.1 eV, has a peak of 7.7 at 5.8 eV.", "Spin–orbit coupling, which is left out, narrows the least direct gap by 0.23 eV, and may move the onsets by as much."]}, "run_times": {"this_property": ["HSE06 single point with band energies (18 atoms, 16 k-points, bands at 2 k-points): 15 s on 16 vCPUs (AMD EPYC).", "r²SCAN+rVV10 single point with independent-particle optics (18 atoms, 54 k-points, 141 bands, k·p interpolation between the k-points): 49 s on 4 vCPUs (AMD EPYC).", "r²SCAN+rVV10 single point with independent-particle optics (18 atoms, 54 k-points, 1 k-point for the optics, 31 empty bands): 28 s on 4 vCPUs (AMD EPYC).", "Together these used 9.1 vCPU-minutes."]}}